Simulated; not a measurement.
{"formula": "AuIrS2", "space_group": "P6_3/mmc", "property": "phonon spectrum", "method": {"name": "harmonic phonons by finite displacements in r²SCAN", "program": "The DFT code for the forces and phonopy 4.13 for the interpolation, with our own scripts for the force constants and sums", "known_error": "In our tests of r²SCAN on insulators without moments, the highest optical frequency at Γ, without any longitudinal shift, was typically 1.3% from the measured one (91 crystals) and the entropy at 298 K 1.2% (62), with nine in ten within about 6 and 4%, but one soft polar mode was 30% too low."}, "notes": ["The force constants are from frozen waves at 4 distinct wavevectors, on a superlattice that is at least 7 Å across.", "The LO–TO splitting is from Born charges and ε∞ found by perturbation theory with r²SCAN.", "On a superlattice under 10 Å across the displacements may be off by 5% or more, since it has few of the long waves on which they rest.", "The sums over the modes are given whether or not the crystal survives to each temperature, and leave out anharmonicity and thermal expansion.", "An instability between the calculated wavevectors could be missed, as could a weak one to a uniform strain.", "The Debye temperature is that of a Debye spectrum with the same mean frequency, and can lie far from the usual one, which rests on the sound waves.", "The dispersion's lines are in the reciprocal axes of the conventional cell, and run from Γ up to the wave that doubles the primitive cell. A point with * is interpolated, which is least sure for the lowest branches, and can make a real mode imaginary. At ζ = 0 the longitudinal modes have their shift for that direction. On a superlattice under 10 Å across, a low mode with * can be off by half or more, as one was in our test of HfVGe.", "The values leave out spin–orbit coupling.", "The remaining notes are on the crystal's structure and ground state.", "The gap in r²SCAN is typically 20 to 30% too narrow, by our tests."], "values": {"has_imaginary_modes": false, "highest_frequency_cm-1": 457, "optical_frequencies_at_gamma_cm-1": [28, 28, 64, 64, 80, 80, 118, 121, 153, 326, 326, 341, 341, 359, 359, 380, 380, 409, 409, 448, 457], "frequencies_at_zone_boundary_cm-1": {"A": [17, 17, 17, 17, 68, 68, 73, 73, 73, 73, 147, 147, 331, 331, 331, 331, 372, 372, 372, 372, 409, 409, 453, 453], "M": [28, 46, 54, 58, 105, 109, 143, 144, 153, 160, 203, 205, 311, 329, 332, 351, 359, 360, 376, 378, 413, 423, 424, 424], "L": [36, 36, 56, 56, 108, 108, 143, 143, 156, 156, 204, 204, 318, 318, 341, 341, 366, 366, 373, 373, 418, 418, 424, 424]}, "dispersion_cm-1": {"(ζ, 0, 0)": {"ζ = 0": [0, 0, 0, 28, 28, 64, 64, 80, 81, 118, 121, 153, 326, 326, 341, 341, 359, 359, 380, 380, 409, 409, 448, 457], "ζ = 1/8*": [36, 36, 45, 58, 59, 63, 80, 86, 99, 121, 125, 153, 323, 326, 340, 343, 358, 361, 379, 382, 408, 409, 445, 453], "ζ = 1/4*": [46, 53, 53, 59, 69, 100, 108, 117, 139, 141, 150, 155, 318, 328, 336, 349, 356, 363, 377, 383, 407, 411, 438, 443], "ζ = 3/8*": [34, 48, 55, 58, 93, 113, 131, 133, 153, 154, 187, 190, 313, 331, 331, 353, 356, 362, 376, 380, 410, 417, 430, 432], "ζ = 1/2": [28, 46, 54, 58, 105, 109, 143, 144, 153, 160, 203, 205, 311, 329, 332, 351, 359, 360, 376, 378, 413, 423, 424, 424]}, "(ζ, ζ, 0)": {"ζ = 0": [0, 0, 0, 28, 28, 64, 64, 80, 81, 118, 121, 153, 326, 326, 341, 341, 359, 359, 380, 380, 409, 409, 448, 457], "ζ = 1/6*": [45, 50, 55, 58, 77, 115, 116, 121, 146, 155, 156, 161, 320, 324, 342, 344, 356, 364, 375, 385, 407, 412, 435, 440], "ζ = 1/4*": [37, 47, 52, 53, 101, 113, 149, 156, 162, 163, 189, 191, 321, 326, 341, 348, 350, 364, 369, 386, 410, 416, 425, 427], "ζ = 1/3*": [39, 48, 48, 49, 110, 110, 153, 165, 185, 185, 186, 186, 320, 337, 337, 341, 360, 360, 364, 387, 416, 416, 420, 420], "ζ = 1/2": [28, 46, 54, 58, 105, 109, 143, 144, 153, 160, 203, 205, 311, 329, 332, 351, 359, 360, 376, 378, 413, 423, 424, 424]}, "(0, 0, ζ)": {"ζ = 0": [0, 0, 0, 28, 28, 64, 64, 80, 80, 118, 121, 155, 326, 326, 341, 341, 359, 359, 380, 380, 409, 410, 448, 457], "ζ = 1/8*": [4, 4, 18, 27, 27, 65, 65, 79, 79, 109, 129, 154, 326, 326, 340, 340, 360, 360, 380, 380, 409, 410, 449, 457], "ζ = 1/4*": [9, 9, 25, 25, 35, 67, 67, 78, 78, 96, 137, 153, 327, 327, 337, 337, 364, 364, 378, 378, 409, 410, 449, 456], "ζ = 3/8*": [13, 13, 21, 21, 52, 70, 70, 76, 76, 83, 143, 151, 329, 329, 334, 334, 368, 368, 375, 375, 409, 409, 451, 454], "ζ = 1/2": [17, 17, 17, 17, 68, 68, 73, 73, 73, 73, 147, 147, 331, 331, 331, 331, 372, 372, 372, 372, 409, 409, 453, 453]}}, "density_of_states": {"bin_width_cm-1": 25, "percent_of_modes": [0, 9, 9, 4, 8, 6, 10, 4, 1, 0, 0, 0, 4, 12, 12, 5, 10, 6, 0]}, "mean_frequency_cm-1": 241, "mean_frequency_by_element_cm-1": {"Au": 79, "Ir": 165, "S": 361}, "debye_temperature_of_the_mean_frequency_K": 463, "widest_gap_cm-1": 106, "branch_groups": [{"branches": 12, "range_cm-1": [0, 205], "kinetic_energy_percent": {"Au": 49, "Ir": 46}}, {"branches": 8, "range_cm-1": [311, 387], "kinetic_energy_percent": {"S": 94}}, {"branches": 4, "range_cm-1": [407, 457], "kinetic_energy_percent": {"S": 96}}], "zero_point_energy_meV_per_atom": 44.9, "vibrational_free_energy_meV_per_atom": {"50 K": 44, "100 K": 40, "200 K": 24, "298 K": -2, "600 K": -121, "1000 K": -337}, "vibrational_entropy_J_per_K_mol_atoms": {"50 K": 4.3, "100 K": 10.5, "200 K": 21.1, "298 K": 29.2, "600 K": 45.4, "1000 K": 57.8}, "isochoric_heat_capacity_J_per_K_mol_atoms": {"50 K": 6.4, "100 K": 11.8, "200 K": 18.8, "298 K": 21.7, "600 K": 24.0, "1000 K": 24.6}, "isochoric_specific_heat_at_298_K_J_per_g_K": 0.191, "mean_on_site_force_constant_N_per_m": {"Au": 117, "Ir": 365, "S": 255}, "rms_displacement_along_one_axis_at_298_K_Å": {"Au": 0.109, "Ir": 0.054, "S": 0.063}, "rms_displacement_along_one_axis_at_0_K_Å": {"Au": 0.038, "Ir": 0.025, "S": 0.041}, "rms_displacement_by_axis_at_298_K_Å": {"Au": {"c": 0.059, "perpendicular to c": 0.126}, "Ir": {"c": 0.053, "perpendicular to c": 0.054}, "S": {"c": 0.056, "perpendicular to c": 0.066}}}, "structure": {"cell": {"a": 3.58, "c": 13.851}, "sites": [["Au", "2c", "1/3", "2/3", 0.25], ["Ir", "2a", 0, 0, 0], ["S", "4f", "1/3", "2/3", 0.0837]], "relaxed_in": "r²SCAN", "starting_structure": "a calculated one from the Alexandria database"}, "ground_state": {"method": "r²SCAN", "program": "dft", "energy_above_hull_meV_per_atom": 0, "magnetic_order": "none"}, "notes_on_the_results": {"notes": ["The optical frequencies at Γ are without the shift of the longitudinal modes, which takes none above the highest.", "The zone's boundary is listed only where a wave doubles the cell. The softest mode there has 53% of its kinetic energy on Ir, 30% on Au and 17% on S, and moves the atoms mostly perpendicular to c."]}, "run_times": {"this_property": ["r²SCAN single point (8 atoms, 400 k-points): 16 s on 4 vCPUs (AMD EPYC).", "r²SCAN single point, 17 runs: from 13 s (8 atoms, 400 k-points) to 31 s (16 atoms, 200 k-points) on 16 vCPUs, summing to 6.7 min.", "r²SCAN DFPT permittivity and Born charges with their ground state (8 atoms, 128 k-points, 300-point k-mesh for the density and further k-points of its own for the field's response): 63 s on 4 vCPUs (Intel Xeon).", "phonopy, phonon spectrum and thermal properties from given force constants (8 atoms): 3 s on 4 vCPUs (AMD EPYC).", "phonopy, phonon density of states from given force constants (8 atoms): 2 s on 4 vCPUs (AMD EPYC).", "phonopy, phonon dispersion from given force constants (8 atoms): 1 s on 4 vCPUs (AMD EPYC).", "Together these used 1.9 vCPU-hours."]}}